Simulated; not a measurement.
{"formula": "CoWTeO6", "space_group": "P2_12_12", "property": "electric field gradients and quadrupole couplings", "method": {"name": "r²SCAN+U+rVV10 (U = 2.3 eV on Co and 3 eV on W)", "program": "dft", "known_error": "In our tests on 74 crystals, none a known magnet or with a U, 83 quadrupole couplings lay typically 10% from the measured ones, but small ones can be far off, and in four salts with nearly degenerate d orbitals Fe's Mössbauer splittings were mostly 1.6 to 3 times too large."}, "notes": ["The gradients are for atoms at rest. Vzz is the tensor's principal value of largest size. A coupling is the size of eQVzz/h, for the isotope's tabulated quadrupole moment Q (Stone, IAEA, INDC(NDS)-0833, 2021). A site's number counts its element's sites in the structure's order.", "Spin–orbit coupling is left out, which can move the gradients at and beside W and Te. In our tests it moved some heavy elements' by next to nothing, and Bi's in Bi₂Se₃ by over half.", "We haven't compared a gradient at W with measurement, so the known error doesn't cover it.", "The gradients are those of the magnetic state, whose order, uneven filling of the orbitals or slight distortion can give a site a gradient or an asymmetry that the structure's symmetry forbids. Where it makes a site's atoms differ, the largest is given. An NQR line leaves out the hyperfine field of that order, which would split it.", "The remaining notes are on the crystal's structure and ground state.", "In our tests on oxides, the gap in r²SCAN with a U missed measured ones by 0.5 eV on average, and was about as often too wide as too narrow.", "r²SCAN+U+rVV10 can choose the wrong magnetic order, or give one to a crystal that really has none."], "caution": "The crystal's structure or ground state is in some doubt; see the notes after the results.", "structure": {"cell": {"a": 5.071, "b": 5.213, "c": 8.72}, "sites": [["Co", "2a", 0, 0, 0.0214], ["W", "2b", 0, 0.5, 0.6922], ["Te", "2b", 0, 0.5, 0.2528], ["O", "4c", 0.1613, 0.2894, 0.571], ["O", "4c", 0.2192, 0.6838, 0.1114], ["O", "4c", 0.2464, 0.1883, 0.2025]], "relaxed_in": "r²SCAN+U+rVV10 (U = 2.3 eV on Co and 3 eV on W)", "starting_structure": "a calculated one from the Open Quantum Materials Database"}, "values": {"sites": {"Co": {"Vzz_1e21_V_per_m2": -6.1, "asymmetry": 0.37, "Vzz_axis": "at 34° to its shortest bond (to O)", "isotope": "59Co", "quadrupole_coupling_size_MHz": 62.0, "highest_NQR_line_MHz": 13.1}, "W": {"Vzz_1e21_V_per_m2": -21.3, "asymmetry": 0.78}, "Te": {"Vzz_1e21_V_per_m2": -50.1, "asymmetry": 0.64}, "O1": {"Vzz_1e21_V_per_m2": -1.17, "asymmetry": 0.51, "isotope": "17O", "quadrupole_coupling_size_MHz": 0.727, "highest_NQR_line_MHz": 0.208}, "O2": {"Vzz_1e21_V_per_m2": 9.76, "asymmetry": 0.39, "isotope": "17O", "quadrupole_coupling_size_MHz": 6.04, "highest_NQR_line_MHz": 1.76}, "O3": {"Vzz_1e21_V_per_m2": 6.19, "asymmetry": 0.77, "isotope": "17O", "quadrupole_coupling_size_MHz": 3.83, "highest_NQR_line_MHz": 1.05}}}, "ground_state": {"method": "r²SCAN+U+rVV10", "program": "dft", "energy_above_hull_meV_per_atom": 57, "magnetic_order": "antiferromagnetic"}, "notes_on_the_results": {"notes": ["By Löwdin's projections, Co's d orbitals hold 7.21 electrons, and dxy + dx²−y² − (dxz + dyz)/2 − dz² is −0.16, with z along the axis of Vzz. These counts move charge from anions to cations, so they compare only between sites with like neighbours, and to about 0.03 electron. A positive imbalance makes Vzz more positive, but uneven p orbitals, which aren't counted, often outweigh it.", "The remaining notes are on the crystal's structure and ground state.", "The electrons with a U may settle in several states, and this is the lowest that a search found in this cell."]}, "run_times": {"this_property": ["r²SCAN+U+rVV10 single point with electric field gradients (18 atoms, 150 k-points, spin-polarised): 55 s on 16 vCPUs (AMD EPYC).", "r²SCAN+U+rVV10 single point (18 atoms, 150 k-points, spin-polarised): 64 s on 16 vCPUs (AMD EPYC).", "Together these used 32 vCPU-minutes."]}}